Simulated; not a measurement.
{"formula": "Sr2Ag2AsP", "space_group": "P-6m2", "property": "orbital make-up of the electronic states", "method": {"name": "r²SCAN, with Löwdin's projections of the states", "program": "our DFT code", "known_error": "In our tests on 61 crystals, our DFT code and VASP agreed within 0.05 eV on a centre and 1 point on a share nine times in ten, but another choice of orbitals often changes a share by 10 to 60% of itself, and typically moves a centre by 0.1 eV, or by 0.3 for an early metal's d and 0.7 for a metal's p."}, "notes": ["Our DFT code projects the states on free atoms' orbitals, made orthogonal by Löwdin's method, and our own script averages over energy, so counts and shares are approximate.", "A shell's centre is the mean energy of the middle 80% of its filled states, over all its element's atoms, and its marks are the means around their 10% and 90% points. Its count includes its share of the bonds, so a formally empty shell has one too.", "Energies are from the valence-band top, and states are counted down to −12 eV, or −17 for As 4s, As 4p and P 3p. A shell may have gaps between its marks, so its centre is a mean and needn't be a level. Weight in a distant band can pull a mark far out, and the centre too.", "The shares of the highest filled and the lowest empty state are means over any states that are degenerate with them. Those within 0.3 eV can differ, since a flatter band nearby can outweigh that state.", "The empty d shell of Sr is projected on for the shares, and not for the counts.", "The d shell of Sr is wide enough to take in part of the neighbours' states, so its weight in the filled states can be too high."], "caution": "Some of these results are doubtful; see the notes after them.", "values": {"filled_shells": {"Ag 4d": {"electrons_per_atom": 9.8, "centre_eV": -5.53, "lower_mark_eV": -6.1, "upper_mark_eV": -4.3}, "As 4s": {"electrons_per_atom": 1.7, "centre_eV": -11.29, "lower_mark_eV": -11.6, "upper_mark_eV": -7.7}, "As 4p": {"electrons_per_atom": 4.7, "centre_eV": -2.8, "lower_mark_eV": -5.9, "upper_mark_eV": -1.4}, "P 3p": {"electrons_per_atom": 4.6, "centre_eV": -2.85, "lower_mark_eV": -5.9, "upper_mark_eV": -1.5}}, "shares_within_0.3_eV_of_the_valence_band_top_percent": {"As 4p": 48, "P 3p": 22, "Ag 4d": 16, "Sr 4d": 8, "the rest": 5}, "shares_within_0.3_eV_of_the_conduction_band_bottom_percent": {"Sr 4d": 34, "As 4s": 9, "P 3p": 4, "Ag 4d": 4, "As 4p": 3, "the rest": 45}, "shares_of_the_highest_filled_state_percent": {"As 4p": 49, "P 3p": 29, "Ag 4d": 16, "Sr 4d": 1, "the rest": 5}, "shares_of_the_lowest_empty_state_percent": {"As 4s": 21, "Sr 4d": 2, "Ag 4d": 2, "the rest": 75}}, "structure": {"cell": {"a": 4.475, "c": 8.345}, "sites": [["Sr", "2g", 0, 0, 0.2467], ["Ag", "1c", "1/3", "2/3", 0], ["Ag", "1f", "2/3", "1/3", 0.5], ["As", "1d", "1/3", "2/3", 0.5], ["P", "1e", "2/3", "1/3", 0]], "relaxed_in": "r²SCAN", "starting_structure": "a calculated one from the Open Quantum Materials Database"}, "ground_state": {"method": "r²SCAN", "program": "our DFT code", "energy_above_hull_meV_per_atom": 5, "magnetic_order": "none"}, "notes_on_the_results": {"notes": ["The rest of the states lies in shells that aren't named, such as most elements' outer s, or in no orbital, as between the atoms. At the conduction-band bottom it is so large that the named shells are a poor description. Most metals' empty p shells aren't projected on, so their neighbours' counts and shares take in part of that weight.", "The remaining notes are on the crystal's structure and ground state.", "In r²SCAN, a gap as narrow as this crystal's is often half the real one, or less."]}, "run_times": {"this_property": ["Our DFT code, r²SCAN single point with density of states, 2 runs (6 atoms, 256 k-points, 1,372-point k-mesh for the density of states): 28 to 31 s each on 4 vCPUs (AMD EPYC).", "Of these, the runs added for the analysis of the shells (methods run: r²SCAN) used 2.1 vCPU-minutes.", "Of these, the runs added for the analysis of the band edges (methods run: r²SCAN) used 1.9 vCPU-minutes.", "A calculation may also rest on runs that weren't added for it."]}}